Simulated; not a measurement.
{"formula": "ThNi2Sn2", "space_group": "P4/nmm", "property": "plasma frequency and Fermi velocity", "method": {"name": "r²SCAN", "program": "The DFT code and BoltzTraP2 26.3.1", "known_error": "In our tests on 28 metals, its plasma frequencies missed the measured ones by 13% in the median and were mostly too high, most of all in the magnets Fe and FeSn, at 1.7 and 2.6 times the measured."}, "notes": ["BoltzTraP2 interpolated the bands from 660 irreducible k-points. The sums over the Fermi surface are at 300 K, without spin–orbit coupling. The plasma frequency is Drude's, unscreened. All electrons are taken to have one mean free path λ, which isn't calculated. Correlations that make electrons heavier are left out."], "values": {"plasma_frequency_eV": 4.22, "rms_fermi_velocity_1e5_m_per_s": 5.51, "resistivity_times_mean_free_path_1e-16_ohm_m2": 15.7, "lowest_plasma_frequency_eV": 3.72, "highest_plasma_frequency_eV": 4.44, "resistivity_times_mean_free_path_along_best_axis_1e-16_ohm_m2": 13.8, "resistivity_times_mean_free_path_along_worst_axis_1e-16_ohm_m2": 21.7}, "structure": {"origin_choice": 2, "cell": {"a": 4.424, "c": 10.057}, "sites": [["Th", "2c", 0.25, 0.25, 0.2328], ["Ni", "2a", 0.75, 0.25, 0], ["Ni", "2c", 0.25, 0.25, 0.6271], ["Sn", "2b", 0.75, 0.25, 0.5], ["Sn", "2c", 0.25, 0.25, 0.8748]], "relaxed_in": "r²SCAN", "starting_structure": "a calculated one from the Materials Project"}, "ground_state": {"method": "r²SCAN", "program": "dft", "energy_above_hull_meV_per_atom": 0, "magnetic_order": "none"}, "notes_on_the_results": {"notes": ["The plasma frequency is 4.44 eV in the ab plane and 3.72 along c, with a root mean square of 4.22. On their own k-mesh, these sums have 0.44 states per eV and atom at the Fermi level.", "The resistivity times λ is 13.8 × 10⁻¹⁶ Ω m² in the ab plane and 21.7 along c, with a harmonic mean of 15.7."]}, "run_times": {"this_property": ["r²SCAN single point with band energies (10 atoms, 256 k-points, bands at 50 k-points): 20 s on 4 vCPUs (AMD EPYC).", "r²SCAN single point with band energies, 6 runs (10 atoms, 256 k-points): from 13 s (bands at 115 k-points) to 24 s (bands at 660 k-points) on 16 vCPUs (AMD EPYC), summing to 1.9 min.", "BoltzTraP2, band interpolation and Boltzmann transport, 4 runs (10 atoms, 6 bands): from 4 s (50 irreducible k-points) to 7 s (660 irreducible k-points) on 4 vCPUs (AMD EPYC), summing to 20 s.", "Together these used 33 vCPU-minutes."]}}